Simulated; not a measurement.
{"formula": "Ti3PSe3", "space_group": "I4_132", "property": "optical response and colour of a metal", "method": {"name": "r²SCAN", "program": "dft", "known_error": "In our tests on 21 metals, its reflectance near 633 nm missed the measured one by 4 percentage points in the median, but by 19 to 28 in copper, TiN and AuAl₂, and in an earlier test by 38 in VN."}, "notes": ["The spectrum is that of independent particles, without local fields or spin–orbit coupling. The free electrons' damping isn't calculated, but taken as 0.1 eV. The transitions between bands are smeared by 0.1 eV, and their lifetimes, which would smooth peaks and dips, are left out.", "A reflectance is a flat surface's at normal incidence, and the colour is that of its mirror reflection in daylight. They and ε are means over polarisations. The film is free-standing and has that mean ε, and the sunlight is AM1.5G. The sphere is far smaller than the wavelength, and a value for a range is a mean over photon energy. The dip is the lowest clear local minimum from 390 to 750 nm, and its place is only rough."], "caution": "Some of these results are doubtful; see the notes after them.", "values": {"unscreened_plasma_energy_of_free_electrons_eV": null, "lowest_plasmon_eV": null, "interband_onset_eV": null, "reflectance_percent": {"450 nm": 33, "550 nm": 37, "633 nm": 45, "650 nm": 47}, "permittivity_at_633_nm": {"ε1": 0.45, "ε2": 12}, "dip_in_reflectance": {"wavelength_nm": 460, "reflectance_percent": 32}, "interband_ε2": {"0.5 eV": 63, "0.75 eV": 37, "1 eV": 27, "1.25 eV": 19, "1.5 eV": 17, "2 eV": 11, "3 eV": 9.3, "5 eV": 7.9}, "colour_CIELAB": {"L*": 68, "a*": 5, "b*": 6, "C*": 8}, "sunlight_absorbed_by_an_opaque_piece_percent": 54, "daylight_through_a_10_nm_film_percent": 42, "absorption_of_a_small_sphere_in_water_um2_per_um3": {"400 to 700 nm": 17, "700 to 1350 nm": 6.6}, "mean_interband_ε2_from_800_to_2500_nm": 29}, "structure": {"cell": {"a": 10.186}, "sites": [["Ti", "24g", 0.125, 0.1128, 0.3628], ["P", "8a", 0.125, 0.125, 0.125], ["Se", "24h", 0.125, 0.3766, 0.8734]], "relaxed_in": "r²SCAN", "starting_structure": "a calculated one from the Alexandria database"}, "ground_state": {"method": "r²SCAN", "program": "dft", "energy_above_hull_meV_per_atom": 19, "magnetic_order": "none"}, "notes_on_the_results": {"notes": ["In this method it is a semimetal, whose few free carriers depend on how the Fermi level is smeared. Their plasma energy comes out about 0.7 eV, which is too rough to count as a value, and the plasmon gets none either.", "Up to 8 eV, the mean ε₂ of the transitions between bands has a local peak of 12 at 3.8 eV. It is already over 1 at 0.3 eV, the lowest energy that is looked at, so no onset is given.", "The absorption of a small sphere of it in water has no strong, clear peak between 0.5 and 5 eV, but rises to 54 μm² per μm³ by 5 eV. The sphere's plasmon needs ε₁ near −3.5 and a small ε₂."]}, "run_times": {"this_property": ["r²SCAN single point with independent-particle optics (28 atoms, 5×5×5 k-mesh, 391 bands, k·p interpolation between the k-points): 4.0 min on 4 vCPUs (Intel Xeon)."]}}